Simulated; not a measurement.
{"formula": "SrGaSi", "space_group": "P-6m2", "property": "Bader charges", "method": {"name": "r²SCAN, with Bader's analysis of the density", "program": "our DFT code", "known_error": "In our tests on over 100 crystals, our DFT code's and VASP's mean charges of an element differed by 0.01 e in the median, and by about 0.3 e at most, in perchlorates, where our DFT code's match a calculation with all the electrons."}, "notes": ["A Bader charge is not an oxidation state: in a salt it's usually smaller, and in an alloy it also counts how the atoms share the space.", "Our own script averages the atoms' charges, and gives any maximum of the density on a bond between two like atoms of a non-metal or metalloid to those atoms.", "Electrons between the atoms, as in an electride, count as an atom's unless the density has a maximum there."], "structure": {"cell": {"a": 4.18, "c": 4.73}, "sites": [["Sr", "1a", 0, 0, 0], ["Ga", "1d", "1/3", "2/3", 0.5], ["Si", "1f", "2/3", "1/3", 0.5]], "relaxed_in": "r²SCAN", "starting_structure": "a calculated one from the Materials Project"}, "values": {"mean_charges_e": {"Sr": 1.34, "Ga": -0.48, "Si": -0.86}, "mean_basin_volumes_Å3": {"Sr": 20.0, "Ga": 24.1, "Si": 27.5}}, "ground_state": {"method": "r²SCAN", "program": "our DFT code", "energy_above_hull_meV_per_atom": 0, "magnetic_order": "none"}, "run_times": {"this_property": ["Our DFT code, r²SCAN single point with Bader charges (3 atoms, 3,584 k-points): 18 s on 4 vCPUs (AMD EPYC)."]}}